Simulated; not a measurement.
{"formula": "TaC", "space_group": "Fm-3m", "property": "a structure, formation energy and energy above competing phases from up to four learned potentials", "method": {"name": "a look by learned potentials, starting from the crystal as relaxed in r²SCAN", "program": "UPET 0.3.1; MACE 0.3.16; ASE 3.30", "run_in": "the learned potential PET-MAD", "as_run": ["Learned potentials relaxed the crystal again, with its symmetry kept, so the structure and all values here come from their relaxations and not from DFT's. They give no moments and no gap. This is PET-MAD's structure."], "in_general": "Up to four learned potentials, and not DFT, relax the crystal, its elements and its likeliest competing phases: PET-MAD 1.6 and PET-OMATPES, which learned r²SCAN, and PET-OMat and MACE-MPA-0, which learned PBE. The first that suits it gives the values. None has dispersion or tells magnetic orders apart. For nine in ten dense, nonmagnetic crystals, volume was within 1% of r²SCAN's, and energy above competing phases within 25 meV per atom. ASE relaxes each structure, and our own scripts compare their energies. A gas is taken as a solid, with a fixed correction to r²SCAN's gas in the potentials that learned that functional."}, "notes": ["potential | learned from | space group | volume (Å³ per atom) | formation energy (eV per atom) | height above the lowest mixture (meV per atom)", "Fixed settings of the potentials' relaxations of a crystal and its competing phases, unless a run says otherwise: BFGS moves the atoms and the cell together, in steps of up to 0.15 Å, until the forces are under 0.003 eV/Å or ten energies in a row lie within 0.04 meV per atom. It stops after 300 steps, or fewer in a cell of over 20 atoms, and has then settled only if its energy moved by under 2 meV per atom in the last fifth of those steps."], "values": {"volume_in_a_learned_potential_at_its_own_relaxed_structure_in_Å³_per_atom": 11.11, "formation_energy_in_a_learned_potential_at_its_own_relaxed_structures_in_eV_per_atom": -0.682, "energy_above_competing_phases_in_a_learned_potential_at_its_own_relaxed_structures_in_meV_per_atom": -34}, "structure": {"cell": {"a": 4.462}, "sites": [["Ta", "4a", 0, 0, 0], ["C", "4b", 0.5, 0.5, 0.5]], "relaxed_in": "r²SCAN", "starting_structure": "a measured one from the Crystallography Open Database"}, "notes_on_the_results": {"notes": ["Learned potentials relaxed the crystal again, with its symmetry kept, so the structure and all values here come from their relaxations and not from DFT's. They give no moments and no gap. This is PET-MAD's structure.", "Relaxed TaC: space group Fm-3m, 2 atoms in the primitive cell, 11.11 Å³ per atom, 14.43 g/cm³", "{\"group\": \"Fm-3m\", \"cell\": {\"a\": 4.462}, \"sites\": [[\"Ta\", \"4a\", 0, 0, 0], [\"C\", \"4b\", 0.5, 0.5, 0.5]]}", "Neighbours: Ta has 6 C at 2.23 Å and 12 Ta at 3.16 Å [TaC₆ octahedron]. C has 6 Ta at 2.23 Å.", "PET-MAD | r²SCAN | Fm-3m | 11.11 | −0.682 | −34", "PET-OMATPES | r²SCAN | Fm-3m | 11.14 | −0.676 | −52", "PET-OMat | PBE | Fm-3m | 11.22 | −0.586 | −6", "MACE-MPA-0 | PBE | Fm-3m | 11.16 | −0.567 | −5", "Each potential's energies are on its own scale. It relaxed the elements too, and the listed phases that were likeliest to compete: 3 compounds of other formulas. In PET-MAD the energy above these competing phases is −34 meV per atom, which is the height above the mixture.", "In each potential, the lowest mixture is 92% Ta₆C₅ (structure by analogy, space group P3_112) and 8% elemental C (space group P6_3/mmc), by atoms.", "Relaxing the crystal took 0 steps in PET-MAD, 2 steps in PET-OMATPES, 2 steps in PET-OMat and 2 steps in MACE-MPA-0."]}, "run_times": {"this_calculation": ["The learned potentials MACE-MPA-0, PET-MAD, PET-OMat and PET-OMATPES, relaxation in each, 7 runs: from 11 s (1 atom) to 35 s (33 atoms) on 4 vCPUs (AMD EPYC), summing to 2.8 min."]}}